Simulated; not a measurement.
{"formula": "Li2PbThS4", "space_group": "P2/m", "property": "relaxed structure and formation energy", "method": {"name": "r²SCAN", "program": "our DFT code", "known_error": "On compounds other than oxides and halides in our tests, it missed measured formation enthalpies by 0.06 eV per atom and volumes by 1.6% on average. Its competing phases and elements may have used any of our builds. Put on one zero, their energies agreed within 0.13 meV per atom in nine of ten, but about one magnetic run in fifty ended in another state."}, "notes": ["A learned potential took the relaxation's first steps, and DFT finished it. No distortion of lower symmetry was looked for, except any that an order of spins or orbitals brings, so the crystal may be unstable against one.", "The values with spin–orbit coupling rest on a further run, with no atom moved. All the others leave it out. In our tests on ThN and ThTe, the coupling raised the formation energy by 0.01 eV per atom in our DFT code, but by 0.06 and 0.03 in VASP.", "The hull is built from a list of measured and predicted phases of these elements, in the same method. Most of those were relaxed by a learned potential and then loosely by DFT, which in a few left the potential's cell as it was.", "In our tests the cohesive energies of Th to Cm missed by up to 1 eV per atom.", "Without spin–orbit coupling, which lowers free atoms of Tl, Pb, Bi and Po, the cohesive energy is too high.", "A label such as Li1 counts that element's sites, in the structure's order.", "The formation energy is relative to bcc Li, fcc Pb, fcc Th and orthorhombic S₈.", "Our list of phases has no other structure of this formula, so none was compared.", "Thorium has no stable isotope, so this crystal is radioactive."], "caution": "Some of these results are doubtful; see the notes after them.", "structure": {"cell": {"a": 6.621, "b": 4.106, "c": 7.145, "beta": 110.15}, "sites": [["Li", "1a", 0, 0, 0], ["Li", "1f", 0, 0.5, 0.5], ["Pb", "1e", 0.5, 0.5, 0], ["Th", "1g", 0.5, 0, 0.5], ["S", "2m", 0.2408, 0, 0.7291], ["S", "2n", 0.2442, 0.5, 0.263]], "relaxed_in": "r²SCAN", "before_relaxation": {"source": "a calculated one from the Alexandria database", "space_group": "P2/m", "cell": {"a": 6.619, "b": 4.11, "c": 7.162, "beta": 110.24}, "sites": [["Li", "1a", 0, 0, 0], ["Li", "1f", 0, 0.5, 0.5], ["Pb", "1e", 0.5, 0.5, 0], ["Th", "1g", 0.5, 0, 0.5], ["S", "2m", 0.2395, 0, 0.7274], ["S", "2n", 0.2439, 0.5, 0.2634]]}}, "values": {"formation_energy_eV_per_atom": -1.541, "energy_above_hull_meV_per_atom": 60, "cohesive_energy_eV_per_atom": 4.51, "band_gap_eV": 1.85, "gap_is_direct": false, "least_direct_gap_eV": 2.12, "density_g_per_cm3": 5.29, "volume_Å3_per_atom": 22.79, "magnetic_order": "none", "formation_energy_with_spin_orbit_eV_per_atom": -1.508, "band_gap_with_spin_orbit_eV": 1.83, "least_direct_gap_with_spin_orbit_eV": 2.09, "dimensions_of_bonding": 3, "is_polar": false, "nearest_neighbours_Å": {"Li–S": 2.71, "Th–S": 2.75, "Pb–S": 2.93}, "neighbours": {"Li1": "6 S (4 at 2.88 and 2 at 2.90 Å) [LiS₆ octahedron, angles 83 to 97°]", "Li2": "6 S (2 at 2.71 and 4 at 2.76 Å) [LiS₆ octahedron, angles 84 to 96°]", "Pb": "6 S (2 at 2.93 and 4 at 2.94 Å) [PbS₆ octahedron, angles 85 to 95°]", "Th": "6 S (2 at 2.75 and 4 at 2.82 Å) [ThS₆ octahedron, angles 87 to 93°]", "S1": "1 Th at 2.75 Å, 3 Li (2 at 2.76 and 1 at 2.90 Å) and 2 Pb at 2.94 Å", "S2": "3 Li (1 at 2.71 and 2 at 2.88 Å), 2 Th at 2.82 Å and 1 Pb at 2.93 Å"}, "shortest_distances_of_other_pairs_Å": {"Li–Pb": 3.9, "Li–Th": 3.9}, "lowest_mixture_of_other_formulas": [{"formula": "Li2S", "space_group": "Fm-3m", "share_of_atoms": 0.375, "formation_energy_eV_per_atom": -1.511, "structure_is_from": "the Materials Project"}, {"formula": "ThS2", "space_group": "Fm-3m", "share_of_atoms": 0.375, "formation_energy_eV_per_atom": -2.315, "structure_is_from": "Alexandria"}, {"formula": "PbS", "space_group": "Fm-3m", "share_of_atoms": 0.25, "formation_energy_eV_per_atom": -0.666, "structure_is_from": "the Materials Project"}], "energy_above_that_mixture_meV_per_atom": 60}, "notes_on_the_results": {"notes": ["Through its 6 S, Li1 shares edges with 6 Li, 4 Pb and 2 Th, and corners with 6 Th. Through its 6 S, Li2 shares edges with 6 Li, 2 Pb and 4 Th, and corners with 6 Pb. Through its 6 S, Pb shares edges with 6 Li, 2 Pb and 4 Th, and corners with 6 Li. Through its 6 S, Th shares edges with 6 Li, 4 Pb and 2 Th, and corners with 6 Li.", "The ThS₂ in the mixture lies 13 meV per atom below a measured form, which is in space group Pnma (COD 7222862).", "No moments survive from a start with parallel spins.", "The band gap is indirect, from a point near k = (0, 0.09, 0.5) to Γ. The least direct gap lies at the zone-boundary point k = (0.5, 0, −0.5). Here k is in the reciprocal axes of the conventional cell.", "Spin–orbit coupling narrows the gap in r²SCAN little, if at all. In our tests on such compounds of Pb, Bi or Po, that gap was typically 20 to 30% narrower than HSE06's, which may itself be too wide."]}, "run_times": {"relaxation_and_ground_state": ["The learned potential PET-MAD, first guess at the structure, which DFT may not use (8 atoms): 11 s on 4 vCPUs (AMD EPYC).", "Our DFT code, r²SCAN single point, 2 runs (8 atoms): 12 s (54 k-points, spin-polarised) and 12 s (36 k-points) on 4 vCPUs (Intel Xeon).", "Our DFT code, r²SCAN relaxation (8 atoms, 54 k-points, 7 steps): 15 s on 4 vCPUs (Intel Xeon).", "Our DFT code, r²SCAN relaxation (8 atoms, 224 k-points, 5 steps): 16 s on 16 vCPUs (Intel Xeon).", "Our DFT code, r²SCAN single point with band energies, 5 runs (8 atoms, 54 k-points): from 8 s (bands at 9 k-points) to 13 s (bands at 112 k-points) on 4 vCPUs (Intel Xeon), summing to 50 s.", "Our DFT code, r²SCAN+SOC single point with band energies (8 atoms, 36 k-points, bands at 14 k-points): 7 s on 16 vCPUs (Intel Xeon).", "Together these used 13 vCPU-minutes."]}}